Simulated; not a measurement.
{"formula": "Rb3P2Br9", "space_group": "P-3m1", "property": "relaxed structure and formation energy", "method": {"name": "r²SCAN+rVV10", "program": "dft"}, "notes": ["A learned potential took the relaxation's first steps, and DFT finished it. No distortion of lower symmetry was looked for, except any that an order of spins or orbitals brings, so the crystal may be unstable against one.", "The hull is built from a list of measured and predicted phases of these elements, in the same method. Most of those were relaxed by a learned potential and then loosely by DFT, which in a few left the potential's cell as it was.", "A label such as Rb1 counts that element's sites, in the structure's order.", "The formation energy is relative to bcc Rb, black P (measured enthalpies usually start from red P or else from white P, which lies higher) and solid Br₂.", "Our list of phases has no other structure of this formula, so none was compared.", "The gap of a halide in r²SCAN+rVV10 is typically 25 to 35% too narrow, by our tests."], "values": {"formation_energy_eV_per_atom": -1.089, "energy_above_hull_meV_per_atom": 0, "cohesive_energy_eV_per_atom": 2.73, "band_gap_eV": 1.59, "gap_is_direct": true, "least_direct_gap_eV": 1.59, "density_g_per_cm3": 3.99, "volume_Å3_per_atom": 30.84, "magnetic_order": "none", "dimensions_of_bonding": 3, "is_polar": false, "nearest_neighbours_Å": {"P–Br": 2.41, "Rb–Br": 3.59}, "neighbours": {"Rb1": "12 Br (6 at 3.70 and 6 at 3.76 Å) [RbBr₁₂ cuboctahedron]", "Rb2": "12 Br (3 at 3.59, 6 at 3.71 and 3 at 3.77 Å) [RbBr₁₂ cuboctahedron]", "P": "6 Br (3 at 2.41 and 3 at 2.75 Å)", "Br1": "2 P at 2.75 Å (180° apart) and 4 Rb (2 at 3.59 and 2 at 3.70 Å)", "Br2": "1 P at 2.41 Å and 4 Rb (2 at 3.71, 1 at 3.76 and 1 at 3.77 Å)"}, "lowest_mixture_of_other_formulas": [{"formula": "PBr3", "space_group": "Pnma", "share_of_atoms": 0.571, "formation_energy_eV_per_atom": -0.396, "structure_is_from": "the Materials Project"}, {"formula": "RbBr", "space_group": "Pm-3m", "share_of_atoms": 0.429, "formation_energy_eV_per_atom": -1.985, "structure_is_from": "the Materials Project"}], "energy_above_that_mixture_meV_per_atom": -12}, "structure": {"cell": {"a": 7.41, "c": 9.08}, "sites": [["Rb", "1a", 0, 0, 0], ["Rb", "2d", "1/3", "2/3", 0.3176], ["P", "2d", "1/3", "2/3", 0.8102], ["Br", "3e", 0.5, 0, 0], ["Br", "6i", 0.175, 0.825, 0.6678]], "relaxed_in": "r²SCAN+rVV10", "before_relaxation": {"source": "a calculated one, made by putting other elements into a structure from the Materials Project or the Crystallography Open Database and relaxing it with the learned potential PET-OMat", "space_group": "P-3m1", "cell": {"a": 7.695, "c": 9.432}, "sites": [["Rb", "1a", 0, 0, 0], ["Rb", "2d", "1/3", "2/3", 0.2996], ["P", "2d", "1/3", "2/3", 0.813], ["Br", "3e", 0.5, 0, 0], ["Br", "6i", 0.1807, 0.8193, 0.6753]]}}, "notes_on_the_results": {"notes": ["Through its 6 Br, P shares corners with 3 P (P–Br–P 180°). That count leaves out Rb.", "The RbBr in the mixture lies 3 meV per atom below its usual form, which is in space group Fm-3m (COD 9009737).", "The relaxed crystal is itself among the listed phases, one from our own calculations.", "No moments survive from a start with parallel spins.", "The band gap is direct, at Γ."], "on_the_method": {"known_error": "On compounds with a large volume per atom in our tests, it missed measured formation enthalpies by 0.06 eV per atom and volumes by 1.7% on average. Its competing phases and elements may have used any of our builds. Put on one zero, their energies agreed within 0.13 meV per atom in nine of ten, but about one magnetic run in fifty ended in another state."}}, "run_times": {"relaxation_and_ground_state": ["r²SCAN+rVV10 single point, 2 runs (14 atoms): 15 s (18 k-points, spin-polarised) and 20 s (100 k-points) on 4 vCPUs.", "r²SCAN+rVV10 relaxation (14 atoms, 18 k-points, 6 steps): 24 s on 4 vCPUs (Intel Xeon).", "r²SCAN+rVV10 single point with band energies (14 atoms, 18 k-points, bands at 24 k-points): 5 s on 16 vCPUs (AMD EPYC).", "r²SCAN+rVV10 single point with band energies (14 atoms, 18 k-points, bands at 14 k-points): 14 s on 4 vCPUs (AMD EPYC).", "Together these used 6.2 vCPU-minutes."]}}